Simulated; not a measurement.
{"property": "capture of carriers at a defect's level", "host": "diamond", "formula": "C", "space_group": "Fd-3m", "defect": "Mg on a site of C next to a vacancy of C", "symbol": "Mg_C–v_C", "level": "(-2/-3)", "series": ["Capture at the levels of Mg_C–v_C in diamond", "Capture at the (-2/-3) level of Mg_C in diamond, alone and with a neighbouring defect", "Capture at the (-2/-3) level of v_C in diamond, alone and with a neighbouring defect"], "method": "Every value is calculated by DFT, and not measured, in our plane-wave PAW DFT code. Each is under its method's name: the screened hybrid HSE06; DD-r²SCAN, which is r²SCAN with a share of 1/ε∞ = 0.173 of unscreened exact exchange; the middle-range hybrid HISS; or plain r²SCAN, whose gap is too narrow. The cell has 216 sites, on r²SCAN's lattice, with a shifted 2×2×2 k-mesh and smooth cutoffs centred on 390 eV (HSE06, DD-r²SCAN, HISS and r²SCAN). Each charge's start came from a search of many sites, shapes and spins in r²SCAN and HSE06, on an earlier build. HSE06 relaxed those starts. To find two states that a downhill path joins, one charge's structure is then given the other charge and relaxed. Each method relaxed both states at those spins, and followed each along the line through the minima, with closed shells kept unpolarised. Lower electronic states were searched for at both minima's structures, and not at the other points. The points take a looser SCF tolerance than the default, which moved a test's energy by under 0.2 meV. Where the carrier leaves its orbital on the defect, the difference of the two curves is extended as a straight line. Levels have Kumagai and Oba's correction (Phys. Rev. B 89, 195205), and count from that method's own band edges. Cross-sections follow Alkauskas, Yan and Van de Walle (Phys. Rev. B 90, 075202), on each method's anharmonic curves. All take HSE06's electron–phonon coupling with the bands within 26 meV of the edge, uncorrected for the cell's charge, and a point charge's Sommerfeld factor at HSE06's harmonic mean mass. That analysis is by our own code. There is no spin–orbit coupling, dispersion term, vibrational entropy or narrowing of the gap by vibrations.", "lab_check": {"result": "This kind missed most of the marks that were set before it was compared with measurements. Only its levels passed. The figures are HSE06's, mostly for Si, Ge and GaN, and no gate oxide or silicon nitride was checked.", "levels": "Passed in HSE06 and DD-r²SCAN, and missed in the other two. 55 of 57 were found, and missed by 0.13 eV on average (10% of the gap), and by up to 0.67. DD-r²SCAN's missed by 0.13, HISS's by 0.18 and r²SCAN's by 0.28. Differences within a host missed by 0.14 eV, which is 90% of their mean size, though those over 0.2 eV had the right sign in 93% of pairs. The only three in oxides (Ga₂O₃ and ZnO) were all about 0.4 eV too shallow (34 to 71% of their depth). HSE06's gaps of GaN and AlN are 8% too narrow, and the other hybrids' 5 to 16% too wide. Oxides' gaps may be further off.", "relaxation_energies": "Missed. 20 were too large by 0.17 eV on average (53% of the measured mean), as an offset and not a factor, and the other hybrids' were larger still. In GaN about 0.07 eV of that comes from how the measured ones are defined. Changes within a host were good to 28%, and those over 0.1 eV had the right sign in 96% of pairs. Ten phonon energies were 37% too low, largely as they leave out the ions beyond the cell.", "light": "Missed. All 16 energies were too low, by 0.45 eV on average (17%; DD-r²SCAN's missed by 12% and HISS's by 11%) and by up to 1.3 in ZnO, though changes over 0.2 eV within a host all had the right sign. Ten widths in GaN were within 11% on average, but their order was unreliable.", "cross_sections": "Missed badly. 30 of 44 got a value. The 16 that release under three times their relaxation energy were off by a median factor of 10, and by up to 10⁵. The other 14 were off by a median factor of about 6,000, and by up to 10¹⁰ or more, nearly all too low, as were all 7 at attractive centres.", "barriers": "Missed. The cross-sections' own had a value for only 11, which missed by 0.02 eV on average, or as much as their size. Of the 16 classical barriers on the curves, 8 were under 0.1 eV, and the rest were 0.12 to 2.3 eV. So a high barrier or a small cross-section here doesn't show that the real capture is slow."}, "known_error": "A random sample, of 69 levels of 25 defects, was repeated in HSE06 in a cell about twice as large, at one k-point. In gaps over 2 eV the levels moved by 0.3% of the gap on average, the relaxation energies by 1.5% of their mean and the barriers by 5% of theirs. In narrower gaps those were 1.3%, 7% and 27%, the last mostly in a few cases. Cross-sections typically moved under twofold, but at worst by over 10⁵ (in Ge). By the later, fuller set of those repeats, about one in nine distances between the minima, and one in seven Huang–Rhys factors, moved by 10% or more. Searching 26 crossings in all coordinates changed their barriers by about 20% of their mean, and lowered 5 by over 0.1 eV. In a small cell, VASP's HSE06 repeated 172 sums of the two relaxation energies to 0.3% of their mean in the wider gaps, and to 0.5% in the narrower. In one more it ended in another electronic state, and was 55% higher. A barrier that rests on an extended curve is rough. Searching 61 defects again, with three times the random moves, found a lower state at 7 of their 183 stable charges (4%).", "definitions": "Q is the mass-weighted distance along the straight line from the higher charge's minimum (x = 0) to the lower's (x = 1). A charge's relaxation energy is its energy at the other's structure above its own minimum. Its phonon energy is from the cell's curvature along Q about that minimum, and its Huang–Rhys factor counts the phonons in its relaxation. A barrier on the curves is the least classical energy at which the two states meet, with the carrier at its band's edge. Tunnelling or a crossing off the line can make a real activation energy far lower, and a repulsive centre's field adds to it. Marcus's is (released − λ)²/4λ, for the mean relaxation energy λ, where the two are within twofold. A capture is inverted if it releases more than the final charge's relaxation energy. Light's energies are vertical ones, between the level and that band's edge. They're given where they lie in the gap and both charges keep the carrier on the defect, and don't show that it glows. A width is at half height, for a Gaussian. It takes one vibration along the line for all those in the cell, and so is narrower than they would give wherever soft and stiff ones both take part. A cross-section is for direct capture by many phonons alone, into one final structure, and is the coefficient over √(3kT/m), with the density-of-states mass. It leaves out capture through excited or hydrogen-like states, other vibrations, Auger capture and light, so a real one can be far larger. The carrier is taken to be in its band, though many oxides trap holes by themselves. A host's atom between the sites, with an empty site beside it, has sometimes just swung aside by about 1 Å, with its bonds whole. A small v is a vacancy.", "notes_with_values_in_HSE06_unless_they_name_another_method": ["Some of these results are doubtful; see the notes after them."], "band_gap_eV": {"HSE06": 5.29, "DD-r²SCAN": 5.59, "HISS": 6.02, "r²SCAN": 4.36}, "level_above_valence_band_eV": {"HSE06": 4.26, "DD-r²SCAN": 4.35, "HISS": 4.55, "r²SCAN": 3.79}, "distance_between_the_minima_u½Å": {"HSE06": 0.22, "DD-r²SCAN": 0.23, "HISS": 0.46, "r²SCAN": 0.14}, "longest_move_of_an_atom_Å": {"HSE06": 0.02, "DD-r²SCAN": 0.02, "HISS": 0.07, "r²SCAN": 0.01}, "states": [{"charge": -2, "net_spin_μB": 2, "structure_in_HSE06": "One Mg lies about midway between a 4-fold site of C and a 4-fold site of C, both empty, with 12 C at 2.06 to 2.66 Å. Only an atom's twelve nearest neighbours are counted, and others may be as near as the last.", "relaxation_energy_eV": {"HSE06": 0.04, "DD-r²SCAN": 0.05, "HISS": 0.1, "r²SCAN": 0.02}, "phonon_energy_meV": {"HSE06": 86, "DD-r²SCAN": 87, "HISS": 69, "r²SCAN": 100}, "Huang_Rhys_factor": {"HSE06": 0.52, "DD-r²SCAN": 0.55, "HISS": 1.5, "r²SCAN": 0.22}}, {"charge": -3, "net_spin_μB": 1, "structure_in_HSE06": "One Mg lies about midway between a 4-fold site of C and a 4-fold site of C, both empty, with 10 C at 2.05 to 2.65 Å.", "relaxation_energy_eV": {"HSE06": 0.04, "DD-r²SCAN": 0.05, "HISS": 0.15, "r²SCAN": 0.02}, "phonon_energy_meV": {"HSE06": 87, "DD-r²SCAN": 88, "HISS": 78, "r²SCAN": 100}, "Huang_Rhys_factor": {"HSE06": 0.51, "DD-r²SCAN": 0.55, "HISS": 1.9, "r²SCAN": 0.22}}], "electron_capture": {"reaction": "Mg_C–v_C(-2) + e⁻ → Mg_C–v_C(-3)", "centre": "repulsive", "energy_released_eV": {"HSE06": 1.04, "DD-r²SCAN": 1.24, "HISS": 1.46, "r²SCAN": 0.57}, "barrier_rests_on_an_extended_curve_in": "HSE06, DD-r²SCAN and HISS", "barrier_on_the_curves_eV": {"HSE06": "over 2.5", "DD-r²SCAN": "over 2.5", "r²SCAN": "over 2.5"}, "Marcus's_barrier_eV": {"HSE06": "over 2.5", "DD-r²SCAN": "over 2.5", "HISS": "over 2.5", "r²SCAN": "over 2.5"}, "emitted_light_eV": {"HSE06": 0.99, "DD-r²SCAN": 1.19, "HISS": 1.31, "r²SCAN": 0.55}, "its_width_at_0_K_eV": {"HSE06": 0.15, "DD-r²SCAN": 0.15, "HISS": 0.27, "r²SCAN": 0.11}, "absorbed_light_that_frees_the_carrier_eV": {"HSE06": 1.08, "DD-r²SCAN": 1.29, "HISS": 1.57, "r²SCAN": 0.59}, "doubts_on_the_cross_section": "In HSE06 the capture releases over three times its relaxation energy, where one vibration gives far too little, and other routes usually take over. A point charge overstates the repulsion of so heavy or weakly screened a carrier.", "direct_multiphonon_cross_section_at_300_K_cm²": {"HSE06": "under 1e-24", "DD-r²SCAN": "under 1e-24", "HISS": "under 1e-24", "r²SCAN": "under 1e-24"}, "in_HSE06": {"coupling_eV_per_u½Å": 0.017, "coupling_taken_at": "Mg_C–v_C(-3)", "Sommerfeld_factor_at_300_K": 1.8e-06}}, "hole_capture": {"reaction": "Mg_C–v_C(-3) + h⁺ → Mg_C–v_C(-2)", "centre": "attractive", "energy_released_eV": {"HSE06": 4.26, "DD-r²SCAN": 4.35, "HISS": 4.55, "r²SCAN": 3.79}, "barrier_rests_on_an_extended_curve_in": "HSE06 and DD-r²SCAN", "barrier_on_the_curves_eV": {"HSE06": "over 2.5", "DD-r²SCAN": "over 2.5", "HISS": "not found, as the level stops moving", "r²SCAN": "over 2.5"}, "Marcus's_barrier_eV": {"HSE06": "over 2.5", "DD-r²SCAN": "over 2.5", "HISS": "over 2.5", "r²SCAN": "over 2.5"}, "emitted_light_eV": {"HSE06": 4.21, "DD-r²SCAN": 4.3, "HISS": 4.45, "r²SCAN": 3.76}, "its_width_at_0_K_eV": {"HSE06": 0.15, "DD-r²SCAN": 0.15, "HISS": 0.13, "r²SCAN": 0.11}, "absorbed_light_that_frees_the_carrier_eV": {"HSE06": 4.3, "DD-r²SCAN": 4.4, "HISS": 4.71, "r²SCAN": 3.81}, "doubts_on_the_cross_section": "In HSE06 the capture releases over three times its relaxation energy, where one vibration gives far too little, and other routes usually take over. The coupling is that of one of several orbitals of nearly the same energy, so the carrier's own may differ. An attractive centre often captures much faster through its hydrogen-like states.", "direct_multiphonon_cross_section_at_300_K_cm²": {"HSE06": "under 1e-24", "DD-r²SCAN": "under 1e-24", "r²SCAN": "under 1e-24"}, "in_HSE06": {"coupling_eV_per_u½Å": 0.023, "coupling_taken_at": "Mg_C–v_C(-2)", "Sommerfeld_factor_at_300_K": 48.0}}, "agreement_between_methods": {"the_level_lies": {"in the gap's upper half": "HSE06, DD-r²SCAN, HISS and r²SCAN"}, "the_lower_barrier_on_the_curves_is": {"neither, within 0.05 eV or both too high": "HSE06, DD-r²SCAN and r²SCAN"}, "the_electron's_capture_is": {"inverted": "HSE06, DD-r²SCAN, HISS and r²SCAN"}, "the_hole's_capture_is": {"inverted": "HSE06, DD-r²SCAN, HISS and r²SCAN"}, "range_of_λ_among_the_hybrids_as_percent_of_its_mean": 112}, "atoms_in_HSE06": {"orbital_that_takes_the_carrier": "By Löwdin's projections at x = 0.5 and one k-point, which can make like atoms differ, it has 24% on C4 (mostly p), 24% on C3 (mostly p), 9% on C6 (mostly p) and 9% on C1 (mostly p), and 5% on the half of the atoms that is furthest from the defect.", "bonds_and_near_distances_that_change_most_Å_from_-2_to_-3": ["C3–Mg1 2.062 → 2.051", "C4–Mg1 2.062 → 2.052", "C10–C6 1.503 → 1.494", "C8–C1 1.503 → 1.494", "C9–C5 1.503 → 1.495", "C2–C7 1.503 → 1.494"], "columns": "atom | place at x = 0, in Å from the defect's middle | move to x = 1, in Å | moments at x = 0 and 1, in μB", "nearest_atoms": ["Mg1 | 0.00 0.00 0.00 | 0.00 0.00 0.00 | 0.09 0.04", "C1 | 0.55 -1.41 1.41 | 0.00 -0.01 -0.01 | 0.20 0.15", "C2 | -1.41 -1.41 -0.55 | 0.01 -0.01 0.00 | 0.20 0.16", "C3 | -1.41 0.55 1.41 | 0.01 0.01 -0.01 | 0.20 0.00", "C4 | 1.41 -0.55 -1.41 | -0.01 -0.01 0.01 | 0.20 0.00", "C5 | 1.41 1.41 0.55 | -0.01 0.01 0.00 | 0.20 0.16", "C6 | -0.55 1.41 -1.41 | 0.00 0.01 0.01 | 0.20 0.15", "C7 | -0.46 -2.24 -1.36 | 0.00 0.00 0.00 | 0.02 0.01", "C8 | 1.36 -2.24 0.46 | 0.00 -0.01 0.00 | 0.02 0.01", "C9 | 0.46 2.24 1.36 | 0.00 0.00 0.00 | 0.02 0.01", "C10 | -1.36 2.24 -0.46 | 0.00 0.01 0.00 | 0.02 0.01"]}, "curves_in_HSE06": {"columns": "x | Q in u½Å | the cell's energy in eV above its own minimum, of Mg_C–v_C(-2) | of Mg_C–v_C(-3). Brackets mark a point that the curve leaves out, as one charge's electrons are changing their state there or before it, and a dash one that wasn't obtained.", "points": ["-9.05 | -2.02 | 2.939 | –", "-5.67 | -1.26 | 1.225 | –", "-3.69 | -0.82 | 0.596 | –", "-1.77 | -0.39 | 0.138 | (0.170)", "0.00 | 0.00 | 0.000 | 0.045", "0.50 | 0.11 | 0.011 | 0.011", "1.00 | 0.22 | 0.045 | 0.000", "2.77 | 0.62 | 0.345 | 0.142", "4.63 | 1.03 | (0.972) | 0.603", "6.53 | 1.46 | (1.739) | 1.402", "8.50 | 1.90 | – | 2.602"]}, "host_crystal": {"primitive_cell_Å": ["0.0000 1.7799 -1.7799", "-1.7799 -1.7799 0.0000", "0.0000 1.7799 1.7799"], "supercell_matrix": [[-3, 0, 3], [-3, 0, -3], [-3, -6, -3]], "nearest_image_Å": 10.7, "means_over_directions_in_r²SCAN": {"optical_permittivity": 5.78, "static_permittivity": 5.78}, "masses_of_one_band_and_valley_in_HSE06": {"electron": {"density_of_states": 0.48, "harmonic_mean": 0.37}, "hole": {"density_of_states": 0.61, "harmonic_mean": 0.33}}}, "notes_on_the_results": {"notes_with_values_in_HSE06_unless_they_name_another_method": ["In HSE06, DD-r²SCAN, HISS and r²SCAN the charge correction of Mg_C–v_C(-3) is large or fits poorly, so the level is less sure.", "In HISS the level stops moving along the line before it reaches the valence band. An excited state, which an extended curve may follow, or other motions could still take it there, so this doesn't show that holes are captured slowly.", "In HISS the carrier moves to other atoms on the way to the valence band, and the curves follow it. Its first orbital might still reach the band."]}, "run_times": ["HSE06 relaxation and search for lower electronic states in our DFT code, 3 runs (215 atoms): 27 to 44 s each on one H100.", "HSE06 in our DFT code: both charges' relaxations, the points of both curves, and the searches for lower electronic states (215 atoms): 245 s on one H100.", "HSE06 relaxation of the perfect supercell, and band edges in the primitive cell, in our DFT code (216 atoms): 9 s on one H200.", "HSE06 electron–phonon couplings with the band edges in our DFT code (215 atoms): 144 s on one H100.", "DD-r²SCAN in our DFT code: both charges' relaxations, the points of both curves, and the searches for lower electronic states (215 atoms): 350 s on one H100.", "DD-r²SCAN relaxation of the perfect supercell, and band edges in the primitive cell, in our DFT code (216 atoms): 15 s on one H200.", "HISS in our DFT code: both charges' relaxations, the points of both curves, and the searches for lower electronic states (215 atoms): 327 s on one H100.", "HISS relaxation of the perfect supercell, and band edges in the primitive cell, in our DFT code (216 atoms): 27 s on one H200.", "r²SCAN in our DFT code: both charges' relaxations, the points of both curves, and the searches for lower electronic states (215 atoms): 1,301 s on 32 vCPUs (AMD EPYC 9755).", "r²SCAN relaxation of the perfect supercell, and band edges in the primitive cell, in our DFT code (216 atoms): 27 s on 32 vCPUs (Intel Xeon)."]}